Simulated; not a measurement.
{"material": "amorphous Hf₈₀Lu₂₀ oxynitride with 50% N", "nominal_atomic_percent": {"Hf": 31.75, "Lu": 7.94, "N": 30.16, "O": 30.16}, "how_its_cells_were_made": "The learned potential PET-MAD-S 1.6 cooled 6 melts of about 99 atoms (starting temperature 4200 to 4500 K) at 99 to 830 K/ps, with its pressure corrected to DFT's, to 45% of their starting temperature, and then to 300 K in a few ps. VASP, in r²SCAN+rVV10 without spin, then relaxed each glass's atoms and volume at 0 K. Springs kept the hot anions from pairing. So fast a quench leaves more disorder than a real glass has, and the composition may really crystallise or unmix.", "cell": "Number 6 of 6. One cell's values scatter about the glass's.", "atoms_in_the_cell": {"Hf": 32, "Lu": 8, "N": 30, "O": 31}, "structure": {"method": "A learned potential's quench, last relaxed in r²SCAN+rVV10 by our DFT code.", "cubic_cell_side_angstrom": 11.014, "positions_angstrom": {"Hf": [[9.92, 10.27, 8.57], [3.27, 0.39, 1.63], [9.92, 9.75, 2.24], [0.03, 10.2, 5.35], [4.76, 7.56, 4.14], [8.18, 4.36, 5.94], [8.0, 0.32, 0.26], [10.32, 6.98, 5.54], [6.05, 9.96, 2.25], [6.82, 9.41, 9.3], [7.66, 9.25, 5.17], [6.65, 4.29, 3.18], [10.29, 2.1, 6.39], [8.97, 4.43, 0.09], [4.44, 0.77, 9.64], [5.09, 4.62, 6.45], [1.51, 8.13, 7.65], [9.88, 7.93, 10.75], [5.06, 7.96, 7.22], [1.02, 10.12, 10.73], [7.82, 6.9, 2.72], [5.61, 0.13, 6.67], [10.93, 1.9, 10.99], [5.82, 5.25, 9.4], [2.07, 5.39, 4.95], [10.33, 4.47, 3.26], [3.03, 3.86, 9.93], [8.12, 6.77, 8.13], [7.48, 2.15, 8.94], [3.14, 10.3, 4.87], [2.13, 8.18, 2.47], [5.77, 2.93, 0.69]], "Lu": [[8.27, 1.37, 3.66], [1.04, 5.91, 0.25], [3.82, 5.31, 1.79], [4.2, 8.33, 10.39], [2.48, 2.15, 6.88], [0.71, 1.69, 3.26], [11.01, 4.97, 8.28], [4.47, 2.26, 4.13]], "N": [[0.44, 8.61, 9.37], [9.51, 3.0, 4.78], [9.4, 5.82, 6.88], [8.53, 5.58, 4.15], [6.19, 9.6, 0.24], [3.83, 9.37, 2.74], [10.17, 0.19, 3.74], [0.26, 0.56, 9.4], [7.97, 10.73, 2.22], [4.88, 3.63, 2.55], [5.09, 10.09, 8.41], [9.82, 10.29, 0.19], [2.94, 6.59, 3.5], [7.22, 8.36, 6.92], [3.08, 2.07, 8.93], [0.5, 8.44, 1.18], [1.23, 0.68, 1.23], [9.47, 6.06, 9.84], [8.07, 0.07, 9.03], [6.66, 8.46, 3.6], [4.69, 4.56, 10.93], [4.78, 9.25, 5.58], [1.14, 6.42, 6.54], [3.99, 0.89, 5.85], [6.82, 5.21, 7.44], [6.36, 3.55, 5.08], [6.24, 1.35, 10.49], [4.52, 6.46, 5.86], [6.02, 7.32, 9.27], [7.21, 3.91, 10.1]], "O": [[8.8, 2.95, 7.49], [2.97, 7.17, 0.72], [9.45, 8.62, 4.38], [4.26, 4.54, 8.29], [8.85, 8.05, 1.52], [1.92, 9.7, 6.43], [3.18, 10.28, 10.75], [10.38, 2.81, 1.95], [1.79, 5.4, 9.35], [0.66, 3.31, 7.14], [5.76, 6.2, 2.92], [2.17, 4.31, 0.83], [1.16, 3.8, 3.93], [1.31, 9.35, 3.95], [0.97, 1.06, 5.58], [10.9, 3.76, 10.23], [10.3, 5.45, 1.48], [3.33, 3.75, 5.58], [3.92, 1.86, 0.46], [0.29, 6.14, 4.02], [5.86, 1.79, 7.82], [3.36, 7.92, 8.43], [8.72, 8.54, 9.19], [5.24, 0.76, 2.62], [8.94, 2.1, 10.78], [7.14, 0.18, 5.23], [7.62, 5.32, 1.45], [7.42, 2.73, 2.11], [2.77, 1.0, 3.5], [10.56, 8.68, 6.75], [9.75, 0.13, 6.71]]}}, "density": {"method": "The volume that VASP's r²SCAN+rVV10 gave after the learned potential's quench.", "known_error": "It was 4% from the measured density (root mean square) in 45 oxide glasses and dense films.", "g_per_cm3": 9.98}, "thermal_conductivity": {"method": "Calculated by the harmonic theory of Allen and Feldman, in r²SCAN+rVV10 without spin, by our plane-wave PAW DFT code. That relaxed the cell's atoms again at its volume, to 0.003 eV/Å, and found its force constants by perturbation theory, at 500 eV and Γ. They were interpolated to 4×4×4 wavevectors, with the long-ranged forces of the Born charges. A mode's diffusivity sums its couplings to the others by the heat flux, and we gave that sum's delta function a Gaussian's standard deviation of 1.1 meV, which is four spacings of the lower half of the modes. The modes have Bose–Einstein statistics, and the structure is frozen at every temperature. Anharmonicity, the long free paths of sound waves, any electrons' heat and a film's interfaces are left out.", "known_error": "It usually reads low, and it failed its check on films. For about 55 bulk oxide glasses at room temperature, it gave a median 0.8 of the measured value, and 0.65 to 1.1 for eight in ten. About a quarter of those were measured as diffusivities, which we multiplied by our own heat capacities. For 19 oxide and nitride films the median was 0.8 too, but that range was 0.5 to 1.6, and it predicted the changes between one laboratory's films no better than assuming none. In–Zn and In–Ga–Zn oxides read 0.45 to 0.75, and no oxide of Hf or Zr could be checked. Other temperatures are nearly unchecked, and the cold values can be much lower still, as Si₃N₄'s was at 100 K.", "at_300_k_w_per_m_k": 0.769, "along_x_y_and_z_at_300_k_w_per_m_k": [0.76, 0.764, 0.782], "by_temperature_w_per_m_k": {"100 K": 0.411, "150 K": 0.54, "200 K": 0.64, "250 K": 0.715, "300 K": 0.769, "400 K": 0.837, "500 K": 0.876, "600 K": 0.899}}, "dielectric_response": {"method": "Perturbation theory in r²SCAN+rVV10 by our DFT code, on a shifted 2×2×2 mesh, with the ions' part from the harmonic modes at Γ. One soft mode can dominate that part in a cell.", "known_error": "These weren't themselves checked against measurements. In 356 oxide cells both constants were a median 2% above those of a method in VASP, whose static constant erred by about 25% against measured oxides. That one was 1.6 to 1.8 times too high for five of nine films with much La or Zr, and only 0.4 to 0.6 of the four highest measured constants, those of Nb₂O₅, SrTa₂O₆, LaLuO₃ and a bismuth borate.", "electronic_dielectric_constant": 5.85, "static_dielectric_constant": 24.7, "mean_born_charges_e": {"Hf": 4.71, "Lu": 3.9, "N": -3.3, "O": -2.68}}, "notes_on_the_results": {"remarks": ["3 of the 6 melts showed Bragg peaks at first, and ended amorphous only when cooled again, faster."]}, "run_times": ["r²SCAN+rVV10 relaxation, perturbation theory with a field and Allen–Feldman sums in our DFT code (101 atoms): 984 s on 16 vCPUs (AMD EPYC)."]}